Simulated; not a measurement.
{"formula": "UAu2In", "space_group": "Fm-3m", "property": "Bader charges", "method": {"name": "r²SCAN, with Bader's analysis of the density", "program": "our DFT code", "known_error": "In our tests on over 100 crystals, our DFT code's and VASP's mean charges of an element differed by 0.01 e in the median, and by about 0.3 e at most, in perchlorates, where our DFT code's match a calculation with all the electrons."}, "notes": ["A Bader charge is not an oxidation state: in a salt it's usually smaller, and in an alloy it also counts how the atoms share the space.", "Our own script averages the atoms' charges, and gives any maximum of the density on a bond between two like atoms of a non-metal or metalloid to those atoms.", "Electrons between the atoms, as in an electride, count as an atom's unless the density has a maximum there.", "The values leave out spin–orbit coupling.", "The remaining notes are on the crystal's structure and ground state.", "A partly filled 5f shell has several states in r²SCAN, and a calculation can end in one that is up to 0.1 eV per atom above the lowest, with another gap and another ranking of the magnetic orders. In our tests, r²SCAN's volumes for metals with moments on uranium ran from 4% too small to 7% too large.", "DFT can miss strong correlation in the 5f bands of uranium, so the real states at the Fermi level may be quite different.", "r²SCAN can give a metal moments that are too large, or that the real one lacks, and can choose the wrong order."], "caution": "The crystal's structure or ground state is in some doubt; see the notes after the results.", "structure": {"cell": {"a": 7.054}, "sites": [["U", "4a", 0, 0, 0], ["Au", "8c", 0.25, 0.25, 0.25], ["In", "4b", 0.5, 0.5, 0.5]], "relaxed_in": "r²SCAN", "starting_structure": "a measured one from the Crystallography Open Database"}, "values": {"mean_charges_e": {"U": 1.67, "Au": -1.01, "In": 0.36}, "mean_basin_volumes_Å3": {"U": 20.2, "Au": 23.9, "In": 19.6}}, "ground_state": {"method": "r²SCAN", "program": "our DFT code", "energy_above_hull_meV_per_atom": 0, "magnetic_order": "antiferromagnetic"}, "notes_on_the_results": {"notes": ["The remaining notes are on the crystal's structure and ground state.", "The ground state's moments on uranium are the spins alone, without the orbital moments that spin–orbit coupling brings. The real moments on uranium, and their order, may be quite different, and in many such metals they vanish.", "In its magnetic order, a distortion strains the crystal by up to 1.8%, which is averaged out in the structure that is given.", "Spin–orbit coupling takes the ground state's density of states at the Fermi level from 0.58 to 0.69 per eV per atom."]}, "run_times": {"this_property": ["Our DFT code, r²SCAN single point with Bader charges (8 atoms, 490 k-points, spin-polarised): 56 s on 4 vCPUs (AMD EPYC)."]}}